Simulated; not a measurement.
{"series": "Capture at the levels of Pt_Si in silicon", "what_changes": "the charge", "about": "These values are gathered from the members' own records, and the series may have further members that aren't given here. A pair of members is compared in the methods that have both. The methods disagree on it if two put it in opposite orders, each by more than any stated margin, and it's otherwise too close to tell if one is within that margin. Signs are counted likewise. A percentage is null where the mean size is within the margin. Agreement between methods doesn't show that they're right.", "quantities": [{"quantity": "the level above the valence band, in eV", "methods_and_checks": ["DFT, in supercells of 120 to 224 sites, with the screened hybrid HSE06, r²SCAN with 1/ε∞ of exact exchange (DD-r²SCAN), the middle-range hybrid HISS and plain r²SCAN. Each has its own band edges and its own curves, along the line between the two charges' minima. A small v is a vacancy. HSE06's levels passed their lab check, missing 55 measured ones, mostly in Si, Ge and GaN, by 0.13 eV on average (10% of the gap), while HISS's and r²SCAN's failed it. HSE06's differences within a host missed by 0.14 eV, nearly their own mean size, its only three in oxides were about 0.4 eV too shallow, and no gate oxide or silicon nitride was checked."], "members": [{"member": "(+2/+1)", "note": "It's outside the gap in r²SCAN.", "HSE06": 0.04, "DD-r²SCAN": 0.04, "HISS": 0.09, "r²SCAN": -0.06}, {"member": "(+1/0)", "note": "Its own record has further notes.", "HSE06": 0.33, "DD-r²SCAN": 0.36, "HISS": 0.45, "r²SCAN": 0.21}, {"member": "(0/-1)", "note": "Its own record has further notes.", "HSE06": 0.89, "DD-r²SCAN": 0.86, "HISS": 1.03, "r²SCAN": 0.69}], "agreement": {"margin": 0.03, "all methods": {"on_each_pair's_order": {"agree": 3, "disagree": 0}}, "DD-r²SCAN against HSE06": {"on_each_member's_sign": {"agree": 3, "disagree": 0}, "on_each_pair's_order": {"agree": 3, "disagree": 0}, "mean_difference": 0.0, "mean_absolute_difference_as_percent_of_the_mean_size": 4.8, "mean_absolute_difference_in_changes_between_members_as_percent_of_their_mean_size": 7.1}, "HISS against HSE06": {"on_each_member's_sign": {"agree": 3, "disagree": 0}, "on_each_pair's_order": {"agree": 3, "disagree": 0}, "mean_difference": 0.103, "mean_absolute_difference_as_percent_of_the_mean_size": 24.6, "mean_absolute_difference_in_changes_between_members_as_percent_of_their_mean_size": 10.6}, "r²SCAN against HSE06": {"on_each_pair's_order": {"agree": 3, "disagree": 0}, "mean_difference": -0.14, "mean_absolute_difference_as_percent_of_the_mean_size": 33.3, "mean_absolute_difference_in_changes_between_members_as_percent_of_their_mean_size": 11.8}}}, {"quantity": "the mean of the two charges' relaxation energies, in eV", "methods_and_checks": ["DFT, in supercells of 120 to 224 sites, with the screened hybrid HSE06, r²SCAN with 1/ε∞ of exact exchange (DD-r²SCAN), the middle-range hybrid HISS and plain r²SCAN. Each has its own band edges and its own curves, along the line between the two charges' minima. A small v is a vacancy. These missed their lab check: 20 in HSE06, mostly in GaN, were too large by 0.17 eV on average (53% of their mean), as an offset and not a factor, though changes within a host were good to 28%."], "members": [{"member": "(+2/+1)", "HSE06": 0.13, "DD-r²SCAN": 0.12, "HISS": 0.15, "r²SCAN": 0.07}, {"member": "(+1/0)", "note": "Its own record has further notes.", "HSE06": 0.16, "DD-r²SCAN": 0.15, "HISS": 0.18, "r²SCAN": 0.13}, {"member": "(0/-1)", "note": "Its own record has further notes.", "HSE06": 0.14, "DD-r²SCAN": 0.13, "HISS": 0.15, "r²SCAN": 0.11}], "agreement": {"margin": 0.03, "all methods": {"on_each_member's_sign": {"agree": 3, "disagree": 0}, "on_each_pair's_order": {"agree": 0, "disagree": 0, "too_close_to_tell": 3}}, "DD-r²SCAN against HSE06": {"on_each_member's_sign": {"agree": 3, "disagree": 0}, "on_each_pair's_order": {"agree": 0, "disagree": 0, "too_close_to_tell": 3}, "mean_difference": -0.01, "mean_absolute_difference_as_percent_of_the_mean_size": 7.0, "mean_absolute_difference_in_changes_between_members_as_percent_of_their_mean_size": null}, "HISS against HSE06": {"on_each_member's_sign": {"agree": 3, "disagree": 0}, "on_each_pair's_order": {"agree": 0, "disagree": 0, "too_close_to_tell": 3}, "mean_difference": 0.0167, "mean_absolute_difference_as_percent_of_the_mean_size": 11.6, "mean_absolute_difference_in_changes_between_members_as_percent_of_their_mean_size": null}, "r²SCAN against HSE06": {"on_each_member's_sign": {"agree": 3, "disagree": 0}, "on_each_pair's_order": {"agree": 0, "disagree": 0, "too_close_to_tell": 3}, "mean_difference": -0.04, "mean_absolute_difference_as_percent_of_the_mean_size": 27.9, "mean_absolute_difference_in_changes_between_members_as_percent_of_their_mean_size": null}}}, {"quantity": "the classical barrier to capturing an electron, in eV, where the level is in the gap and the curves give one under 2.5", "methods_and_checks": ["DFT, in supercells of 120 to 224 sites, with the screened hybrid HSE06, r²SCAN with 1/ε∞ of exact exchange (DD-r²SCAN), the middle-range hybrid HISS and plain r²SCAN. Each has its own band edges and its own curves, along the line between the two charges' minima. A small v is a vacancy. These missed their lab check: half of 16 in HSE06 were 0.12 to 2.3 eV where the measured activation energy is under 0.09, so a high one doesn't show that the real capture is slow."], "members": [{"member": "(+2/+1)", "note": "HSE06's, DD-r²SCAN's and HISS's rest on an extended curve."}, {"member": "(+1/0)", "note": "Its own record has further notes. HSE06's is not found, as the level stops moving."}, {"member": "(0/-1)", "note": "Its own record has further notes. HSE06's, DD-r²SCAN's, HISS's and r²SCAN's rest on an extended curve.", "HSE06": 0.02, "DD-r²SCAN": 0.05, "HISS": 0.1, "r²SCAN": 0.0}]}, {"quantity": "the classical barrier to capturing a hole, in eV, where the level is in the gap and the curves give one under 2.5", "methods_and_checks": ["DFT, in supercells of 120 to 224 sites, with the screened hybrid HSE06, r²SCAN with 1/ε∞ of exact exchange (DD-r²SCAN), the middle-range hybrid HISS and plain r²SCAN. Each has its own band edges and its own curves, along the line between the two charges' minima. A small v is a vacancy. These missed their lab check: half of 16 in HSE06 were 0.12 to 2.3 eV where the measured activation energy is under 0.09, so a high one doesn't show that the real capture is slow."], "members": [{"member": "(+2/+1)", "HSE06": 0.02, "DD-r²SCAN": 0.01, "HISS": 0.01}, {"member": "(+1/0)", "note": "Its own record has further notes. HSE06's, DD-r²SCAN's and r²SCAN's rest on an extended curve.", "HSE06": 0.07, "DD-r²SCAN": 0.11, "HISS": 0.15, "r²SCAN": 0.04}, {"member": "(0/-1)", "note": "Its own record has further notes. HSE06's is not found, as the level stops moving."}], "agreement": {"margin": 0.03, "all methods": {"on_each_member's_sign": {"disagree": 0}, "on_each_pair's_order": {"disagree": 0}}, "DD-r²SCAN against HSE06": {"on_each_member's_sign": {"disagree": 0}, "on_each_pair's_order": {"disagree": 0}, "mean_difference": 0.015, "mean_absolute_difference_as_percent_of_the_mean_size": 55.6, "mean_absolute_difference_in_changes_between_members_as_percent_of_their_mean_size": 100.0}, "HISS against HSE06": {"on_each_member's_sign": {"disagree": 0}, "on_each_pair's_order": {"disagree": 0}, "mean_difference": 0.035, "mean_absolute_difference_as_percent_of_the_mean_size": 100.0, "mean_absolute_difference_in_changes_between_members_as_percent_of_their_mean_size": 180.0}}}]}